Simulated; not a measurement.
{"formula": "Rb2SbBr6", "space_group": "Fm-3m", "property": "orbital make-up of the electronic states", "method": {"name": "r²SCAN+rVV10, with Löwdin's projections of the states", "program": "our DFT code", "known_error": "In our tests on 61 crystals, our DFT code and VASP agreed within 0.05 eV on a centre and 1 point on a share nine times in ten, but another choice of orbitals often changes a share by 10 to 60% of itself, and typically moves a centre by 0.1 eV, or by 0.3 for an early metal's d and 0.7 for a metal's p."}, "notes": ["Our DFT code projects the states on free atoms' orbitals, made orthogonal by Löwdin's method, and our own script averages over energy, so counts and shares are approximate.", "A shell's centre is the mean energy of the middle 80% of its filled states, over all its element's atoms, and its marks are the means around their 10% and 90% points. Its count includes its share of the bonds, so a formally empty shell has one too.", "Energies are from the Fermi level, and states are counted down to −17 eV. A shell may have gaps between its marks, so its centre is a mean and needn't be a level. Weight in a distant band can pull a mark far out, and the centre too.", "Densities of states are of both spins, and are converged to about 5%, except beside narrow peaks and in dips. Those at the Fermi level are averaged over about 0.1 eV, so beside a steep edge they take in its tail.", "The empty d shell of Rb isn't projected on, though those of Ca, Sr and Ba are. So the other atoms' figures take in part of that weight, and can read up to about a fifth higher than they would beside one of those three.", "The rest of the states lies in shells that aren't named, such as most elements' outer s, or in no orbital, as between the atoms. Most metals' empty p shells aren't projected on, so their neighbours' counts and shares take in part of that weight.", "These states are calculated without spin–orbit coupling, which would split Br 4p, Rb 4p and Sb 5p."], "caution": "The crystal's structure or ground state is in some doubt; see the notes after the results.", "structure": {"cell": {"a": 10.608}, "sites": [["Rb", "8c", 0.25, 0.25, 0.25], ["Sb", "4a", 0, 0, 0], ["Br", "24e", 0.2525, 0, 0]], "relaxed_in": "r²SCAN+rVV10", "starting_structure": "a measured one from the Crystallography Open Database"}, "values": {"filled_shells": {"Rb 4p": {"electrons_per_atom": 6.0, "centre_eV": -10.52, "lower_mark_eV": -10.6, "upper_mark_eV": -10.5}, "Sb 5s": {"electrons_per_atom": 1.7, "centre_eV": -9.19, "lower_mark_eV": -14.8, "upper_mark_eV": -1.6}, "Sb 5p": {"electrons_per_atom": 2.3, "centre_eV": null, "lower_mark_eV": null, "upper_mark_eV": -4.2}, "Br 4p": {"electrons_per_atom": 5.4, "centre_eV": -2.54, "lower_mark_eV": -4.5, "upper_mark_eV": -1.5}}, "states_at_the_fermi_level_per_eV_per_atom": 0.34, "mean_states_per_eV_per_atom_in_ranges_from_the_fermi_level": {"−1.5 to 0 eV": 0.23, "−0.3 to 0 eV": 0.23, "0 to 0.3 eV": 0.37, "0 to 1.5 eV": 0.074}, "shares_at_the_fermi_level_percent": {"Br 4p": 73, "Sb 5s": 25, "the rest": 2}, "states_at_the_fermi_level_per_eV_per_atom_of_its_element": {"Sb 5s": 0.76, "Sb 5p": 0.012, "Br 4p": 0.37}}, "ground_state": {"method": "r²SCAN+rVV10", "program": "our DFT code", "energy_above_hull_meV_per_atom": 0, "magnetic_order": "none"}, "notes_on_the_results": {"notes": ["Part of Sb 5p lies far down, among the s bands, which pull its lower mark down to −15.0 eV, and can pull its centre too, which comes out at −6.03 eV, so neither is given as a value.", "Within 1.5 eV of the Fermi level the density of states, per eV and atom and averaged over about 0.1 eV, is highest (1.09) at the lower end of that range. Within 1.5 eV of the Fermi level it is lowest (0.000) at the upper end of that range.", "The remaining notes are on the crystal's structure and ground state.", "The crystal's relaxation began in space group I4_1/amd with 36 atoms in the primitive cell, and ended within 0.03 Å of the higher symmetry of space group Fm-3m.", "By the formula's charges, its Sb has a partly filled s shell, so in the real crystal those ions may split into two valences and open a gap. In our tests BaBiO₃, SrBiO₃ and BiO₂ were metals with one Bi site, but had gaps in lower forms with two."]}, "run_times": {"this_property": ["Our DFT code, r²SCAN+rVV10 single point with density of states (9 atoms, 6×6×6 k-mesh, 11×11×11 k-mesh for the density of states): 11 s on 16 vCPUs (AMD EPYC)."]}}